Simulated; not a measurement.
{"formula": "RhCu3", "space_group": "Cmmm", "property": "orbital make-up of the electronic states", "method": {"name": "r²SCAN, with Löwdin's projections of the states", "program": "our DFT code", "known_error": "In our tests on 61 crystals, our DFT code and VASP agreed within 0.05 eV on a centre and 1 point on a share nine times in ten, but another choice of orbitals often changes a share by 10 to 60% of itself, and typically moves a centre by 0.1 eV, or by 0.3 for an early metal's d and 0.7 for a metal's p."}, "notes": ["Our DFT code projects the states on free atoms' orbitals, made orthogonal by Löwdin's method, and our own script averages over energy, so counts and shares are approximate.", "A shell's centre is the mean energy of the middle 80% of its filled states, over all its element's atoms, and its marks are the means around their 10% and 90% points. Its count includes its share of the bonds, so a formally empty shell has one too.", "Energies are from the Fermi level, and states are counted down to −12 eV. A shell may have gaps between its marks, so its centre is a mean and needn't be a level. Weight in a distant band can pull a mark far out, and the centre too.", "Densities of states are of both spins, and are converged to about 5%, except beside narrow peaks and in dips. Those at the Fermi level are averaged over about 0.1 eV, so beside a steep edge they take in its tail.", "The rest of the states lies in shells that aren't named, such as most elements' outer s, or in no orbital, as between the atoms. Most metals' empty p shells aren't projected on, so their neighbours' counts and shares take in part of that weight."], "caution": "The crystal's structure or ground state is in some doubt; see the notes after the results.", "structure": {"cell": {"a": 5.234, "b": 7.15, "c": 2.603}, "sites": [["Rh", "2a", 0, 0, 0], ["Cu", "2b", 0.5, 0, 0], ["Cu", "4f", 0.25, 0.25, 0.5]], "relaxed_in": "r²SCAN", "starting_structure": "a calculated one from the Alexandria database"}, "values": {"filled_shells": {"Rh 4d": {"electrons_per_atom": 8.5, "centre_eV": -2.56, "lower_mark_eV": -5.1, "upper_mark_eV": -0.5}, "Cu 3d": {"electrons_per_atom": 9.8, "centre_eV": -2.8, "lower_mark_eV": -4.4, "upper_mark_eV": -1.4}}, "states_at_the_fermi_level_per_eV_per_atom": 0.67, "mean_states_per_eV_per_atom_in_ranges_from_the_fermi_level": {"−1.5 to 0 eV": 1.19, "−0.3 to 0 eV": 0.66, "0 to 0.3 eV": 0.62, "0 to 1.5 eV": 0.36}, "shares_at_the_fermi_level_percent": {"Rh 4d": 54, "Cu 3d": 23, "the rest": 23}, "states_at_the_fermi_level_per_eV_per_atom_of_its_element": {"Rh 4d": 1.44, "Cu 3d": 0.21}}, "ground_state": {"method": "r²SCAN", "program": "our DFT code", "energy_above_hull_meV_per_atom": 31, "magnetic_order": "antiferromagnetic", "kind_of_order_is_decided_in_this_method": false}, "notes_on_the_results": {"notes": ["Within 1.5 eV of the Fermi level the density of states, per eV and atom and averaged over about 0.1 eV, is highest (2.02) at the lower end of that range. Within 1.5 eV of the Fermi level it is lowest (0.25) at +1.30 eV.", "The remaining notes are on the crystal's structure and ground state.", "Another structure of this formula, one from Alexandria in space group Pnma, lies 21 meV per atom below the crystal.", "The magnetic order is undecided, since the lowest states are too close to rank with confidence. Only some starts reach its moments, and DFT often gives such a metal moments that the real one lacks, so this one's may not be real."]}, "run_times": {"this_property": ["Our DFT code, r²SCAN single point with density of states (8 atoms, 490 k-points, 2,925-point k-mesh for the density of states, spin-polarised): 51 s on 16 vCPUs (Intel Xeon)."]}}